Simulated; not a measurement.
{"formula": "BiSbOSe2", "space_group": "P4/nmm", "property": "orbital make-up of the electronic states", "method": {"name": "r²SCAN+rVV10, with Löwdin's projections of the states", "program": "our DFT code", "known_error": "In our tests on 61 crystals, our DFT code and VASP agreed within 0.05 eV on a centre and 1 point on a share nine times in ten, but another choice of orbitals often changes a share by 10 to 60% of itself, and typically moves a centre by 0.1 eV, or by 0.3 for an early metal's d and 0.7 for a metal's p."}, "notes": ["Our DFT code projects the states on free atoms' orbitals, made orthogonal by Löwdin's method, and our own script averages over energy, so counts and shares are approximate.", "A shell's centre is the mean energy of the middle 80% of its filled states, over all its element's atoms, and its marks are the means around their 10% and 90% points. Its count includes its share of the bonds, so a formally empty shell has one too.", "What a shell has below the lowest energy that is counted, as in the 2s bands of N, O and F, is left out, so its count can be short.", "Energies are from the valence-band top, and states are counted down to −12 eV, or −17 for Bi 6s and Sb 5s. A shell may have gaps between its marks, so its centre is a mean and needn't be a level. Weight in a distant band can pull a mark far out, and the centre too.", "The shares of the highest filled and the lowest empty state are means over any states that are degenerate with them. Those within 0.3 eV can differ, since a flatter band nearby can outweigh that state.", "The rest of the states lies in shells that aren't named, such as most elements' outer s, or in no orbital, as between the atoms.", "These states are calculated without spin–orbit coupling, which would split Bi 6p, Sb 5p and Se 4p, and could mix or swap the make-up of the band edges.", "The remaining notes are on the crystal's structure and ground state.", "The ground state's two gaps alone don't show whether spin–orbit coupling has inverted the bands.", "Without spin–orbit coupling, the gap in r²SCAN+rVV10 of a compound of Pb, Bi or Po can be far wider than the real one, as it is in PbTe and Bi₂Te₃."], "values": {"filled_shells": {"Bi 6s": {"electrons_per_atom": 1.8, "centre_eV": -10.22, "lower_mark_eV": -11.9, "upper_mark_eV": -2.8}, "Bi 6p": {"electrons_per_atom": 1.5, "centre_eV": -4.87, "lower_mark_eV": -6.4, "upper_mark_eV": -2.6}, "Sb 5s": {"electrons_per_atom": 1.8, "centre_eV": -9.23, "lower_mark_eV": -14.1, "upper_mark_eV": -2.2}, "Sb 5p": {"electrons_per_atom": 2.2, "centre_eV": -4.09, "lower_mark_eV": -6.0, "upper_mark_eV": -1.8}, "O 2p": {"electrons_per_atom": 4.9, "centre_eV": -4.34, "lower_mark_eV": -7.5, "upper_mark_eV": -2.3}, "Se 4p": {"electrons_per_atom": 4.5, "centre_eV": -3.01, "lower_mark_eV": -6.4, "upper_mark_eV": -1.4}}, "shares_within_0.3_eV_of_the_valence_band_top_percent": {"Se 4p": 46, "Sb 5p": 23, "Sb 5s": 18, "O 2p": 3, "Bi 6p": 1, "Bi 6s": 1, "the rest": 8}, "shares_within_0.3_eV_of_the_conduction_band_bottom_percent": {"Sb 5p": 61, "Se 4p": 21, "Sb 5s": 2, "O 2p": 2, "Bi 6p": 1, "Bi 6s": 1, "the rest": 11}, "shares_of_the_highest_filled_state_percent": {"Se 4p": 63, "Sb 5s": 28, "Sb 5p": 4, "O 2p": 2, "Bi 6p": 1, "the rest": 2}, "shares_of_the_lowest_empty_state_percent": {"Sb 5p": 60, "Se 4p": 13, "O 2p": 4, "Bi 6s": 3, "Bi 6p": 1, "the rest": 19}}, "structure": {"origin_choice": 2, "cell": {"a": 3.995, "c": 14.318}, "sites": [["Bi", "2c", 0.25, 0.25, 0.0866], ["Sb", "2c", 0.25, 0.25, 0.6341], ["O", "2a", 0.75, 0.25, 0], ["Se", "2c", 0.25, 0.25, 0.3907], ["Se", "2c", 0.25, 0.25, 0.8115]], "relaxed_in": "r²SCAN+rVV10", "starting_structure": "a calculated one from the Alexandria database"}, "ground_state": {"method": "r²SCAN+rVV10", "program": "our DFT code", "energy_above_hull_meV_per_atom": 56, "magnetic_order": "none"}, "run_times": {"this_property": ["Our DFT code, r²SCAN+rVV10 single point with density of states (10 atoms, 192 k-points, 784-point k-mesh for the density of states): 17 s on 16 vCPUs (AMD EPYC)."]}}